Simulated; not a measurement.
{"formula": "C6H8N2S4", "space_group": "P2_1/c", "property": "effective masses", "method": {"name": "r²SCAN+rVV10 without spin–orbit coupling or phonons, as the bare bands' conductivity masses, averaged over each edge's carriers at 300 K", "program": "The DFT code and BoltzTraP2 26.3.1"}, "notes": ["A carrier's mass is the harmonic mean over directions.", "The distance to the next band is the least at one k-point, among the states within 0.1 eV of the edge.", "Coordinates of k are in the reciprocal axes of the conventional cell.", "The remaining notes are on the crystal's structure and ground state.", "In a crystal of molecules, the gap in r²SCAN+rVV10 was typically 35 to 45% narrower than by G₀W₀ in our tests."], "caution": "Some of these results are doubtful; see the notes after them.", "structure": {"cell": {"a": 6.224, "b": 7.547, "c": 10.236, "beta": 107.78}, "sites": [["C", "4e", 0.0186, 0.1011, 0.3085], ["C", "4e", 0.2452, 0.0303, 0.3066], ["C", "4e", 0.3196, 0.1693, 0.9447], ["H", "4e", 0.0636, 0.6779, 0.2837], ["H", "4e", 0.0945, 0.4954, 0.1808], ["H", "4e", 0.2366, 0.5245, 0.7065], ["H", "4e", 0.31, 0.5694, 0.8864], ["N", "4e", 0.3989, 0.0254, 0.009], ["S", "4e", 0.0682, 0.2423, 0.4585], ["S", "4e", 0.4437, 0.2137, 0.3372]], "relaxed_in": "r²SCAN+rVV10", "starting_structure": "a measured one from the Crystallography Open Database"}, "values": {"electron_mass_mₑ": 1.9, "electron_masses_by_direction_mₑ": {"at 19° from a": 1.6, "along b": 1.8, "at 19° from the normal to the ab plane": 2.9}, "electron_density_of_states_mass_mₑ": 1.8, "effective_density_of_conduction_states_at_300_K_per_cm3": 6e+19, "conduction_bottom_at": "zone-boundary point k = (0.5, 0, 0)", "distance_to_the_next_conduction_band_eV": 0.11, "hole_mass_mₑ": 4.4, "hole_masses_by_direction_mₑ": {"along a": 2.1, "along b": 7.2, "normal to the ab plane": 17}, "hole_density_of_states_mass_mₑ": 9.2, "effective_density_of_valence_states_at_300_K_per_cm3": 7e+20, "valence_top_at": "zone-boundary point k = (0, 0.5, 0.5)", "distance_to_the_next_valence_band_eV": 0.0}, "ground_state": {"method": "r²SCAN+rVV10", "program": "dft", "energy_above_hull_meV_per_atom": 248, "magnetic_order": "none"}, "notes_on_the_results": {"notes": ["Two bands meet at the valence top, to within 5 meV.", "The remaining notes are on the crystal's structure and ground state.", "Its volume ends 6% smaller than in the measured structure from which it began. The calculation leaves out thermal and zero-point expansion."], "on_the_method": {"known_error": "We have no test on crystals of molecules or on bands as narrow as its holes', whose masses depend strongly on the functional, and whose real carriers often hop as small polarons."}}, "run_times": {"this_property": ["r²SCAN+rVV10 single point with band energies, 6 runs (40 atoms, 24 k-points): from 5 s (bands at 1 k-point) to 32 s (bands at 320 k-points) on 16 vCPUs (AMD EPYC), summing to 1.8 min.", "BoltzTraP2, band interpolation and Boltzmann transport (40 atoms, 4 bands, 512 irreducible k-points): 4 s on 4 vCPUs (Intel Xeon).", "Together these used 29 vCPU-minutes."]}}